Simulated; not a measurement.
{"formula": "Rb2ThF6", "space_group": "P-62m", "property": "point defect", "of": {"defect": "Y on Th's site"}, "method": {"name": "DD-RSH-CAM supercell at one k-point, with the atoms held where r²SCAN left them after a search in PBEsol, and corrected for its size", "program": "VASP 6.6.1, with our DFT code for the band gap and the permittivities, and pydefect 0.10.1 for the correction", "known_error": "Four deep acceptors' levels were 0.4 to 1.2 eV deeper than measured."}, "notes": ["Charges from +1 to −1 were calculated, in a supercell of 54 atoms whose images lie 10.3 Å apart. There, at one mean-value k-point, away from Γ, VASP relaxed eleven defect structures with PBEsol, and then, with r²SCAN, the best at each charge that the defect held. A relaxation stops, often at its first step in the second functional, once it is predicted to gain under 4 meV more in the first or 8 meV in the second, and that gain is counted. One that runs out of steps may have up to 50 meV left. The size correction (after Kumagai and Oba) uses a static permittivity of 5.9 to 11.5 by axis.", "Only the nearest neighbours are listed, so longer bonds may be left out.", "The remaining notes are on the crystal's structure and ground state.", "The gap of a halide in r²SCAN is typically 25 to 35% too narrow, by our tests."], "caution": "Some of these results are doubtful; see the notes after them.", "structure": {"cell": {"a": 6.854, "c": 3.837}, "sites": [["Rb", "2c", "1/3", "2/3", 0], ["Th", "1b", 0, 0, 0.5], ["F", "3f", 0.2201, 0, 0], ["F", "3g", 0.6657, 0, 0.5]], "relaxed_in": "r²SCAN", "starting_structure": "a measured one from the Crystallography Open Database"}, "values": {"host_band_gap_eV": 12.66, "stable_charges": [0, -1], "further_charges_may_be_stable": true, "transition_levels": [{"charges": "0/-1", "above_valence_band_eV": 4.26, "below_conduction_band_eV": 8.4}]}, "ground_state": {"method": "r²SCAN", "program": "our DFT code", "energy_above_hull_meV_per_atom": 0, "magnetic_order": "none"}, "notes_on_the_results": {"notes": ["VASP then ran DD-RSH-CAM on three of the defect's structures and on the perfect cell, with the atoms held. Those are the states that were stable in r²SCAN or might become so, and the hybrid hasn't tested any other charge. The valence-band top is the perfect cell's highest level, moved by r²SCAN's step from its k-point to the true top, and the gap of 12.7 eV is DD-RSH-CAM's by our DFT code. These values leave out spin–orbit coupling, which narrows the ground state's gap by 0.04 eV. DD-RSH-CAM's share of exact exchange falls from 100% at short range to 44% at long range, which is the inverse of the crystal's electronic permittivity, and is half way between at 0.3 Å. Where a band edge is made of f levels, DD-RSH-CAM's gap can be far too wide. In our tests of CeO₂ and ThO₂, whose f shells are empty, it is 5.0 and 7.3 eV, where HSE06 gives 3.6 and 6.1.", "As the Fermi level rises through the gap, the defect's charge goes from 0 to −1. (0/−1) lies 4.26 eV above the valence-band top and 8.40 eV below the conduction-band bottom. No positive state was found to be stable in the gap (but no starting structure put a second hole into the first one's distortion).", "Counting from the valence-band top, the study from r²SCAN's energies, in HSE06's gap of 8.7 eV, has (0/−1) at 2.93 eV. That puts (0/−1) 5.79 eV below HSE06's conduction-band bottom. That study's energy at a charge of 0 isn't plain r²SCAN's, whose self-interaction tends to spread a carrier. The trapped hole's energy is taken from its orbital, as calculated in the same structure without that carrier.", "At a charge of −1, it has 9 F at 2.22 to 2.46 Å, where Th had 9 F at 2.29 to 2.44 Å. At a charge of 0, with one unpaired electron and 97% of the atoms' spin on two F, it has 9 F at 2.18 to 2.51 Å, where Th had 9 F at 2.29 to 2.44 Å, and lies 0.3 Å off the site.", "With self-interaction taken out, the study in r²SCAN traps a hole 2.93 eV from the valence-band top, at a charge of 0. Methods can differ by half an eV or more on such a carrier, even on one structure.", "Much of the conduction-band bottom lies on Th, whose 5f levels r²SCAN misplaces, so the defect's levels are less sure than usual."]}, "run_times": {"this_property": ["Our DFT code, r²SCAN DFPT permittivity and Born charges with their ground state (9 atoms, 96 k-points, further k-points of its own for the field's response): 16 s on 4 vCPUs (AMD EPYC).", "Our DFT code, RPA@r²SCAN dielectric matrix at one q-point with its ground state (9 atoms, 2×2×2 k-mesh, 651 empty bands, 150 eV screening cutoff): 16 s on 16 vCPUs (Intel Xeon).", "Our DFT code, DD-RSH-CAM single point (9 atoms, 45 k-points): 14 s on 16 vCPUs (Intel Xeon).", "Our DFT code, DD-RSH-CAM's screened stand-in single point with band energies (9 atoms, 45 k-points, bands at 3 k-points): 50 s on 16 vCPUs (Intel Xeon).", "Our DFT code, r²SCAN single point (9 atoms, 96 k-points): 7 s on 4 vCPUs (AMD EPYC).", "Our DFT code, HSE06 single point with band energies (9 atoms, 45 k-points, bands at 3 k-points): 20 s on 16 vCPUs (AMD EPYC).", "Our DFT code, r²SCAN single point with band energies (9 atoms, 200 k-points, bands at 4 k-points): 10 s on 4 vCPUs (AMD EPYC).", "Our DFT code, r²SCAN DFPT Γ-point phonons, permittivity and Born charges with their ground state (9 atoms, 96 k-points, further k-points of its own for the field's response): 19 s on 16 vCPUs (AMD EPYC).", "pydefect, finite-size charge corrections, 19 runs: 2 to 4 s each on 4 vCPUs, summing to 46 s.", "Its runs, timed or not, include those on the perfect crystal, and the semilocal search for the defect's structures."]}}